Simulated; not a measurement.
{"title": "Mo dissolved in Ni₂Al₃", "series": ["Guests in Ni₂Al₃, on the Al site", "Guests in Ni₂Al₃, on the Ni site", "Mo in intermetallic compounds, on a host atom's site"], "method": "Plane-wave PAW DFT in our DFT code, in a neutral periodic cell of the ideal crystal, of fixed size, at 0 K, with no zero-point energy or spin–orbit coupling. The learned potential PET-MAD-S 1.6 proposed starting structures, and gives none of the values. r²SCAN relaxed them with quicker settings: a 2×2×2 k-mesh, a smearing of 0.2 eV, coarser grids, larger cores for a host's late metals, and plane waves that fade out around 390 eV. r²SCAN's energies are single points at those structures, on a 6×6×6 mesh (interpolated from a coarser one) with that cutoff at 510 eV and a search for lower electronic and magnetic states, and are extrapolated from a smearing of 0.1 eV to none. PBEsol, RPBE and optB86b-vdW gave single points on the coarse mesh, with spin only where r²SCAN has moments and with those structures stretched to each one's own lattice, and take r²SCAN's correction for the mesh.", "definitions": "A solution energy is that of putting one guest atom in the crystal, and is positive where that costs energy. The guest comes from body-centred cubic Mo. A removed host atom goes to a reservoir at either of two limits. Each is where the host meets that pure element (face-centred cubic Ni; face-centred cubic Al) or, if that comes first, where the other element's vacancies cost nothing. Each method has its own limits, which are named as in r²SCAN. These are outer bounds, which ignore antisites, the host's other compounds and any that the guest would form. A relaxation volume is by how much the defect would swell the crystal at a fixed shape (which the bulk modulus also assumes), from the cell's pressure. The strain energy is roughly what that swelling would take off the solution energy, and hasn't been taken off. A route's highest saddle includes the making of any vacancy, and so is its activation energy in equilibrium, along its easiest direction. Routes and sites that aren't listed aren't compared, and may be lower.", "known_errors": "These solution energies haven't been checked against measurements. In compounds, activation energies were on average 51% off the measured ones, and 9 of 10 were too high. That misses our mark for the values. In tests, a final mesh 1.6 times as dense moved 9 solution energies by 0.03 eV on average (0.9% of their size, and 0.06 eV at most). Cells of twice the size moved 15 solution energies by 0.05 eV on average (1.4% of their size, and 0.19 eV at most). VASP in our DFT code's place moved 9 solution energies by 0.01 eV on average (0.3% of their size, and 0.03 eV at most).", "doubts": ["Some of these results are doubtful; see the notes after them."], "host": {"name": "Ni₂Al₃", "structure": "Ni₂Al₃ type", "space_group": "P-3m1 (164)", "r²SCAN lattice constants, Å": [4.005, 4.005, 4.869], "r²SCAN bulk modulus, GPa": 145, "supercell": "90 sites, at least 11.96 Å from their images", "formation energy, eV per atom": {"r²SCAN": -0.64, "PBEsol": -0.62, "RPBE": -0.6, "optB86b-vdW": -0.62}, "r²SCAN mean Bader charges, e": {"Ni": -2.75, "Al": 1.83}, "r²SCAN chemical potentials, in eV from the pure elements'": {"Ni-rich": {"Ni": 0.0, "Al": -1.06}, "Al-rich": {"Ni": -1.6, "Al": 0.0}}}, "sites": {"on the Ni site": {"solution energy, eV": {"against pure Ni": {"r²SCAN": 3.34, "PBEsol": 3.24, "RPBE": 2.94, "optB86b-vdW": 3.13}, "Ni-rich": {"r²SCAN": 3.34, "PBEsol": 3.24, "RPBE": 2.94, "optB86b-vdW": 3.13}, "Al-rich": {"r²SCAN": 1.75, "PBEsol": 1.68, "RPBE": 1.45, "optB86b-vdW": 1.58}}, "agreement": "r²SCAN, PBEsol, RPBE and optB86b-vdW put its value against pure Ni from 2.94 to 3.34 eV, a spread of 12% of r²SCAN's value.", "in r²SCAN": {"guest's nearest atoms' distances, Å": {"Al": [2.5, 2.52, 2.53, 2.53, 2.53, 2.61, 2.61, 2.61], "Ni": [2.71, 2.71, 2.71]}, "guest's Bader charge, e": -3.1, "guest's Bader volume, Å³": 30.1, "guest's moment, μB": 0.0, "relaxation volume, Å³": 11.8, "those distances in the perfect crystal, Å": {"Al": [2.42, 2.42, 2.42, 2.42, 2.44, 2.52, 2.52, 2.52], "Ni": [2.72, 2.72, 2.72]}, "guest's distance from the site, Å": 0.03, "largest move of a host atom, Å": 0.13, "strain energy of the fixed cell, eV": 0.05, "atoms around the guest (x y z from it, Å)": "Al 0.00 0.00 -2.50; Al 0.00 0.00 2.52; Al 2.08 1.20 -0.78; Al 0.00 -2.41 -0.77; Al -2.08 1.20 -0.78; Al 0.00 2.38 1.07; Al 2.06 -1.19 1.07; Al -2.06 -1.19 1.07; Ni 0.00 2.32 -1.41; Ni 2.01 -1.16 -1.41; Ni -2.01 -1.16 -1.41"}}, "on the Al site": {"solution energy, eV": {"against pure Al": {"r²SCAN": 2.43, "PBEsol": 2.38, "RPBE": 2.25, "optB86b-vdW": 2.38}, "Ni-rich": {"r²SCAN": 1.37, "PBEsol": 1.34, "RPBE": 1.26, "optB86b-vdW": 1.36}, "Al-rich": {"r²SCAN": 2.43, "PBEsol": 2.38, "RPBE": 2.25, "optB86b-vdW": 2.38}}, "agreement": "r²SCAN, PBEsol, RPBE and optB86b-vdW put its value against pure Al from 2.25 to 2.43 eV, a spread of 7% of r²SCAN's value.", "in r²SCAN": {"guest's nearest atoms' distances, Å": {"Ni": [2.41, 2.46, 2.46, 2.46, 2.48], "Al": [2.77, 2.77, 2.77, 2.89, 2.89, 2.89]}, "guest's Bader charge, e": 0.37, "guest's Bader volume, Å³": 17.0, "guest's moment, μB": 0.0, "relaxation volume, Å³": 3.0, "those distances in the perfect crystal, Å": {"Ni": [2.42, 2.44, 2.52, 2.52, 2.52], "Al": [2.73, 2.73, 2.73, 2.88, 2.88, 2.88]}, "guest's distance from the site, Å": 0.01, "largest move of a host atom, Å": 0.06, "strain energy of the fixed cell, eV": 0.0, "atoms around the guest (x y z from it, Å)": "Ni 0.00 0.00 2.41; Ni -1.96 1.13 -0.98; Ni 1.96 1.13 -0.98; Ni 0.00 -2.26 -0.98; Ni 0.00 0.00 -2.48; Al 2.03 1.17 1.47; Al -2.03 1.17 1.47; Al 0.00 -2.35 1.47; Al 0.00 2.33 -1.71; Al -2.02 -1.17 -1.71; Al 2.02 -1.17 -1.71", "each Wyckoff site's energy over the lowest, with the quicker settings, eV": [["1a", 0.37], ["2d", 0.0]]}}}, "compared": {"Ni-rich": {"lowest of these sites": {"r²SCAN": "Al site", "PBEsol": "Al site", "RPBE": "Al site", "optB86b-vdW": "Al site"}, "each route's highest saddle over the guest on its lowest site, eV": {"by Ni vacancies": {"r²SCAN": 5.68, "PBEsol": 5.5, "RPBE": 5.07, "optB86b-vdW": 5.25}, "by Al vacancies": {"r²SCAN": 2.89, "PBEsol": 2.87, "RPBE": 2.59, "optB86b-vdW": 2.69}}, "lowest of these routes": {"r²SCAN": "by Al vacancies", "PBEsol": "by Al vacancies", "RPBE": "by Al vacancies", "optB86b-vdW": "by Al vacancies"}}, "Al-rich": {"lowest of these sites": {"r²SCAN": "Ni site", "PBEsol": "Ni site", "RPBE": "Ni site", "optB86b-vdW": "Ni site"}, "each route's highest saddle over the guest on its lowest site, or in a pair with a vacancy where that lies lower, eV": {"by Ni vacancies": {"r²SCAN": 2.6, "PBEsol": 2.47, "RPBE": 2.25, "optB86b-vdW": 2.33}, "by Al vacancies": {"r²SCAN": 5.14, "PBEsol": 5.01, "RPBE": 4.73, "optB86b-vdW": 4.93}}, "such a pair's depth under the lowest site, with its vacancy paid for and with no clusters, eV": {"on Ni sites": {"r²SCAN": 0.5, "PBEsol": 0.41, "RPBE": 0.36, "optB86b-vdW": 0.4}}, "lowest of these routes": {"r²SCAN": "by Ni vacancies", "PBEsol": "by Ni vacancies", "RPBE": "by Ni vacancies", "optB86b-vdW": "by Ni vacancies"}}}, "notes_on_the_results": {"doubts": ["The route by Ni vacancies has doubts, which its own record lists.", "The route by Al vacancies has doubts, which its own record lists."]}, "run_times": ["r²SCAN relaxation of the perfect supercell, in our DFT code (90 atoms): 26 s on 16 vCPUs (AMD EPYC).", "r²SCAN single points at the full cutoff, on the fine mesh with a search for lower electronic states, and on the coarse mesh, in our DFT code, 3 runs (90 atoms): 25 to 40 s each on one H100.", "single points in PBEsol, RPBE, optB86b-vdW, in our DFT code, 3 runs (90 atoms): 9 to 14 s each on one H100.", "relaxations of a reference crystal or molecule in each functional, in our DFT code, 8 runs (1 to 5 atoms): 6 to 34 s each on 8 vCPUs (AMD EPYC, Intel Xeon).", "a search for single sites' forms with the learned potential PET-MAD-S 1.6, which only proposes structures, 2 runs (90 atoms): 86 to 113 s each on 4 vCPUs (AMD EPYC).", "r²SCAN relaxations of one site, in our DFT code, 2 runs (90 atoms): 98 to 204 s each on 8 vCPUs (AMD EPYC 9755)."]}